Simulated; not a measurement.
{"formula": "Ag3VSe3S", "space_group": "R3m", "property": "point defect", "of": {"defect": "S on Se's site"}, "method": {"name": "r²SCAN+rVV10 supercell at one k-point, searched from several starting structures in PBEsol, corrected for its size, and set against HSE06's band edges", "program": "VASP 6.6.1, with our DFT code for the band edges and the permittivity, and pydefect 0.10.1 for the correction"}, "notes": ["Charges from +2 to −2 were calculated, in a supercell of 48 atoms whose images lie 10.3 Å apart. There, at one mean-value k-point, away from Γ, VASP relaxed 15 defect structures with PBEsol, and then, with r²SCAN+rVV10, the best at each charge that the defect held. A relaxation stops, often at its first step in the second functional, once it is predicted to gain under 4 meV more in the first or 8 meV in the second, and that gain is counted. One that runs out of steps may have up to 50 meV left. The size correction (after Kumagai and Oba) uses a static permittivity of 6.5 to 6.9 by axis.", "An electron that might trap itself beside it wasn't sought. Only the nearest neighbours are listed, so longer bonds may be left out.", "The remaining notes are on the crystal's structure and ground state.", "r²SCAN+rVV10 puts Cu's and Ag's filled d levels too high, so such a compound's gap is typically 0.6 to 1.1 eV too narrow, and can close."], "caution": "Some of these results are doubtful; see the notes after them.", "structure": {"cell": {"a": 8.378, "c": 10.852}, "sites": [["Ag", "9b", 0.1674, 0.8326, 0], ["V", "3a", 0, 0, 0.1655], ["Se", "9b", 0.1562, 0.8438, 0.2374], ["S", "3a", 0, 0, 0.9614]], "relaxed_in": "r²SCAN+rVV10", "starting_structure": "a calculated one from the Open Quantum Materials Database"}, "values": {"host_band_gap_eV": 1.55, "stable_charges": [0], "transition_levels": [], "formation_energy_with_fermi_level_at_valence_band_top_eV": {"0": 0.26}, "formation_energy_with_fermi_level_in_mid_gap_eV": 0.26, "growth_for_these_energies": {"favours_the_defect": "most", "chemical_potentials_from_elements_at_0_K_eV": {"S": -0.45, "Se": -0.05}, "in_equilibrium_with": ["the phases into which the crystal would decompose, in its place", "solid AgSe₂ (structure by analogy)", "solid Ag₂Se from the Materials Project", "solid V₃S₄ from the Materials Project", "solid V₅Se₈ from the Materials Project"]}}, "ground_state": {"method": "r²SCAN+rVV10", "program": "our DFT code", "energy_above_hull_meV_per_atom": 92, "magnetic_order": "none"}, "notes_on_the_results": {"notes": ["Aligned by the mean electrostatic potential, HSE06's valence-band top lies 0.30 eV below r²SCAN+rVV10's, and its conduction-band bottom 0.49 eV above r²SCAN+rVV10's, whose gap is 0.75 eV with the supercell's settings. Unless it is said below, a deep level stays put while those edges move, so its depth changes by that edge's shift.", "The defect is neutral at every Fermi level, with no level in the gap.", "At a charge of 0, it has 1 V at 2.25 Å and 3 Ag at 2.46 to 2.49 Å, where Se had 1 V at 2.40 Å and 3 Ag at 2.57 Å.", "These energies put the crystal 92 meV per atom above its competing phases of other formulas, so it is taken as level with them, which narrows the chemical potentials' range or fixes them.", "No growth is in equilibrium with so unstable a crystal. Its own atoms' chemical potentials are on average 0.09 eV higher than those that are used, and one element's may be many times that, which would shift the formation energies, but not the levels."], "on_the_method": {"known_error": "This sort of defect wasn't checked systematically, but donors' levels deeper than 0.1 eV were 0.4 eV from measured ones on average, and anion vacancies' 0.6 eV; formation energies were 0.5 eV off for Schottky and Frenkel pairs, nearly all in halides, and a like calculation of neutral oxygen vacancies was 0.8 eV off."}}, "run_times": {"this_property": ["Our DFT code, r²SCAN single point, 2 runs (8 atoms): 10 s (54 k-points) and 15 s (196 k-points) on 4 vCPUs (AMD EPYC).", "Our DFT code, r²SCAN single point with band energies, 3 runs (8 atoms, 108 k-points): from 9 s (bands at 8 k-points) to 44 s (bands at 26 k-points) on 4 vCPUs, summing to 85 s.", "Our DFT code, HSE06 single point with band energies (8 atoms, 80 k-points, bands at 3 k-points): 2.4 min on 16 vCPUs (Intel Xeon).", "Our DFT code, r²SCAN single point with band energies (8 atoms, 108 k-points, bands at 4 k-points): 11 s on 4 vCPUs (Intel Xeon).", "Our DFT code, r²SCAN DFPT Γ-point phonons, permittivity and Born charges with their ground state (8 atoms, 108 k-points, further k-points of its own for the field's response): 53 s on 16 vCPUs (Intel Xeon).", "pydefect, finite-size charge corrections, 13 runs: 1 to 3 s each on 4 vCPUs (AMD EPYC), summing to 26 s.", "Its runs, timed or not, include those on the perfect crystal, and any on an element, but not those behind its hull of competing phases."]}}